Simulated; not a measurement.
{"formula": "CaW2O(PO4)2", "space_group": "Pnma", "property": "Bader charges", "method": {"name": "r²SCAN+U (U = 3 eV on W), with Bader's analysis of the density", "program": "our DFT code", "known_error": "In our tests on over 100 crystals, our DFT code's and VASP's mean charges of an element differed by 0.01 e in the median, and by about 0.3 e at most, in perchlorates, where our DFT code's match a calculation with all the electrons."}, "notes": ["Sites are numbered by element in the order of the structure's list, and are given only where an element's atoms differ by 0.05 e or more.", "A Bader charge is not an oxidation state: in a salt it's usually smaller, and in an alloy it also counts how the atoms share the space.", "Our own script averages the atoms' charges, and gives any maximum of the density on a bond between two like atoms of a non-metal or metalloid to those atoms.", "The values leave out spin–orbit coupling.", "The remaining notes are on the crystal's structure and ground state.", "A non-collinear magnetic order, of which none was calculated, may be lower.", "The gap in r²SCAN+U may be too narrow, but a U on Mo or W can also open a gap in a crystal that is really a metal.", "The magnetic orders were compared without spin–orbit coupling, which is strong on W, and can change which is lowest.", "r²SCAN+U can choose the wrong magnetic order, or give one to a crystal that really has none."], "caution": "The crystal's structure or ground state is in some doubt; see the notes after the results.", "values": {"mean_charges_e": {"Ca": 1.69, "W": 2.09, "P": 3.88, "O": -1.51}, "charges_of_unlike_sites_e": {"O1": -1.32, "O2": -1.54, "O3": -1.53, "O4": -1.52, "O5": -1.54, "O6": -1.54, "O7": -1.55}, "mean_basin_volumes_Å3": {"Ca": 12.5, "W": 14.8, "P": 2.8, "O": 14.6}}, "structure": {"cell": {"a": 14.974, "b": 6.677, "c": 7.158}, "sites": [["Ca", "4c", 0.2173, 0.25, 0.0948], ["W", "4a", 0, 0, 0], ["W", "4c", 0.1232, 0.25, 0.6316], ["P", "4c", 0.309, 0.25, 0.593], ["P", "4c", 0.4252, 0.25, 0.1218], ["O", "4c", 0.0659, 0.25, 0.8898], ["O", "4c", 0.2389, 0.25, 0.4324], ["O", "4c", 0.2499, 0.25, 0.7704], ["O", "4c", 0.4783, 0.25, 0.3115], ["O", "4c", 0.4901, 0.25, 0.9621], ["O", "8d", 0.1343, 0.5588, 0.0905], ["O", "8d", 0.1381, 0.5687, 0.6206]], "relaxed_in": "r²SCAN+U (U = 3 eV on W)", "starting_structure": "a calculated one from the Materials Project"}, "ground_state": {"method": "r²SCAN+U", "program": "our DFT code", "energy_above_hull_meV_per_atom": 60, "magnetic_order": "antiferromagnetic"}, "notes_on_the_results": {"notes": ["The remaining notes are on the crystal's structure and ground state.", "The lowest calculated mixture of competing phases rests on the fitted energy of W, with which that metal's compounds are usually off by 0.1 eV for each of its atoms, and seldom by over 0.3. Alloys and other metal-rich compounds of W are left out in r²SCAN+U, and one of them might lower the mixture.", "In rougher runs, whose k-points may differ, another magnetic order lies only 1.2 meV per W above the one that is given, and has a gap in r²SCAN+U that is about 0.3 eV narrower.", "In its magnetic order, a distortion strains the crystal by up to 0.2% and shifts atoms by up to 0.05 Å, which is averaged out in the structure that is given.", "A U works against bonds between atoms of Mo or W, and favours moments in their place. In this crystal, atoms of Mo or W have moments, and their polyhedra share edges or faces. Not all such neighbours really bond. But if these do, their moments, their couplings and the gap may be false, and a form with shorter bonds may be more stable. An oxide may also seem much more stable than it is: of 36 with such moments, the U lowered the energy above the hull in 28, and by over 100 meV per atom in 11."]}, "run_times": {"this_property": ["Our DFT code, r²SCAN+U single point with Bader charges (112 atoms, 36 k-points, spin-polarised): 14 min on 32 vCPUs (Intel Xeon)."]}}